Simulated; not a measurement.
{"formula": "Ba2MgSi2O7", "space_group": "C2/c", "property": "point defect", "of": {"defect": "Ba on Mg's site"}, "method": {"name": "r²SCAN supercell at one k-point, searched from several starting structures in PBEsol, relaxed in VASP, given its energies by single points in our DFT code, corrected for its size, and set against HSE06's band edges", "program": "VASP 6.6.1 for the supercells' structures, with our DFT code for their energies, our DFT code for the band edges and the permittivity, and pydefect 0.10.1 for the correction", "known_error": "This sort of defect wasn't checked systematically, but donors' levels deeper than 0.1 eV were 0.4 eV from measured ones on average, and anion vacancies' 0.6 eV, and localised holes were up to 0.8 eV too deep; formation energies were 0.5 eV off for Schottky and Frenkel pairs, nearly all in halides, and a like calculation of neutral oxygen vacancies was 0.8 eV off. All those tests but the oxygen vacancies' had VASP's energies for the supercells, and not our DFT code's. The cells weren't relaxed again in our DFT code, which would usually change the energies only slightly. A capture's relaxation and emission peak are more sensitive to that."}, "notes": ["Charges from +2 to −2 were calculated, in a supercell of 72 atoms whose images lie 9.6 Å apart. There, at one mean-value k-point, away from Γ, VASP relaxed 16 defect structures with PBEsol, and then, with r²SCAN, the best at each charge that the defect held. A relaxation stops, often at its first step in the second functional, once it is predicted to gain under 4 meV more in the first or 8 meV in the second, and that gain is counted. One that runs out of steps may have up to 50 meV left. The size correction (after Kumagai and Oba) uses a static permittivity of 7.3 to 9.7 by axis.", "The remaining notes are on the crystal's structure and ground state.", "The gap in r²SCAN is typically 20 to 30% too narrow, by our tests."], "caution": "Some of these results are doubtful; see the notes after them.", "values": {"host_band_gap_eV": 6.25, "stable_charges": [1, 0], "transition_levels": [{"charges": "+1/0", "above_valence_band_eV": 1.1, "below_conduction_band_eV": 5.16, "kind": "hole localised at the defect"}], "formation_energy_with_fermi_level_at_valence_band_top_eV": {"+1": 0.89, "0": 1.99, "-1": 8.64}, "formation_energy_with_fermi_level_in_mid_gap_eV": 1.99, "growth_for_these_energies": {"favours_the_defect": "most", "chemical_potentials_from_elements_at_0_K_eV": {"Ba": -1.84, "Mg": -1.42}, "in_equilibrium_with": ["solid BaSiO₃ from the Materials Project", "solid Ba₂SiO₄ from the Materials Project"]}, "opposite_growth": {"chemical_potentials_from_elements_at_0_K_eV": {"Ba": -5.99, "Mg": -5.11}, "in_equilibrium_with": ["solid BaSiO₃ from the Materials Project", "solid Mg₂SiO₄ from the Materials Project"], "adds_to_formation_energy_eV": 0.46}, "unpaired_electrons": {"+1": 1, "0": 0}, "capture_of_a_carrier": {"charge_before": 1, "captures": "electron", "zero_phonon_line_eV": 5.15, "relaxation_energy_eV": 1.37, "mean_phonon_energy_meV": 62, "huang_rhys_factor": 22.0, "classical_barrier_to_nonradiative_capture_eV": 2.61, "emission_peak_if_radiative_eV": 3.78, "emission_width_at_300_K_eV": 0.75}}, "structure": {"cell": {"a": 8.429, "b": 10.739, "c": 8.463, "beta": 110.77}, "sites": [["Ba", "8f", 0.2264, 0.0437, 0.4742], ["Mg", "4e", 0, 0.7417, 0.25], ["Si", "8f", 0.1145, 0.2835, 0.1367], ["O", "4e", 0, 0.3343, 0.25], ["O", "8f", 0.0291, 0.3523, 0.9551], ["O", "8f", 0.1105, 0.1337, 0.132], ["O", "8f", 0.1983, 0.1567, 0.7673]], "relaxed_in": "r²SCAN", "starting_structure": "a calculated one from the Materials Project"}, "ground_state": {"method": "r²SCAN", "program": "our DFT code", "energy_above_hull_meV_per_atom": 0, "magnetic_order": "none"}, "notes_on_the_results": {"notes": ["Aligned by the mean electrostatic potential, HSE06's valence-band top lies 0.81 eV below r²SCAN's, and its conduction-band bottom 0.25 eV above r²SCAN's, whose gap is 5.19 eV with the supercell's settings. Unless it is said below, a deep level stays put while those edges move, so its depth changes by that edge's shift.", "The formation energies and levels are from single points in our DFT code with r²SCAN, at the same k-point, on the structures that VASP relaxed: the perfect cell's and the defect's at charges of 0, −1 and −2, and also as the trapped hole distorts it. The elements' energies are our DFT code's too, as the chemical potentials are. The structures, the spins, the orbitals that decide which states count and the relaxation that follows a capture are VASP's. So are r²SCAN's own gap and band edges above, and the energy by which the perfect crystal traps a carrier, which therefore compares only roughly with the energies here.", "At the level (+1/0) the hole is localised on a pair of O that were 2.72 Å apart. Its energy is taken from the orbital that it empties, in the distorted cell with that orbital filled, since r²SCAN would spread it out, and moves with the valence-band top from r²SCAN to HSE06. No negative state was found to be stable in the gap (though the crossing (0/−1) lies only 0.39 eV inside the conduction band).", "At a charge of 0, it has 4 O at 2.47 to 2.51 Å, where Mg had 4 O at 1.95 Å. At a charge of +1 the defect has the localised hole. It is shared by two O, which close from 2.72 to 2.45 Å and hold 50% and 39% of its orbital.", "At a charge of +1 the defect can capture an electron from the conduction-band bottom, which frees 5.15 eV. The atoms then move, by 4.3 amu^½ Å in mass-weighted distance, and give 1.37 eV to phonons, so the emission peaks at 3.78 eV. Of that relaxation, 0.41 eV is the correction for the cell's size, mostly for the ions' polarisation beyond it. The motion and its forces are only those within the cell. By the forces that set off that motion, the phonons' mean energy is 62 meV, and so the Huang–Rhys factor is 22. That makes the band 0.69 eV wide at half its height in the cold, and 0.75 eV at 300 K. The two states' parabolas cross 2.6 eV up, which is the classical barrier to capture without light. Any error in HSE06's gap passes into these energies. Stiff modes rule the phonons' mean energy, so the Huang–Rhys factor is a lower bound. In our tests in GaN, this method's emission peaks were 0.15 to 0.9 eV too low.", "By this method a hole also traps itself in the perfect crystal, by 0.79 eV, so no more than the rest of its depth binds it to the defect.", "With the Fermi level at the valence-band top, the formation energy is 16.07 eV at a charge of −2. By these runs that charge is never stable, and in a larger cell the defect may not keep it.", "O₂ is taken as no richer than at 1000 K and 1 bar, and all else is at 0 K. The supercell's shape and volume were held, and the strain around this Ba reaches its images, so the formation energies may be too high or too low.", "At a charge of −1, where it isn't stable, the last carriers may be the band's own, which only so small a cell holds near the defect. An electron that might trap itself beside it wasn't sought. Only the nearest neighbours are listed, so longer bonds may be left out. HSE06 often makes so wide a gap too narrow, by a few tenths of an eV or, in the widest, by over 2 eV, so levels may lie further from one edge or both than is given, and one just inside the true gap may be missed. The edges' error also passes into the formation energies of charged states, and of those with a shallow or localised carrier.", "Another form of this crystal is 1 meV per atom lower, so this one may be unstable to a distortion that this supercell can't hold."]}, "run_times": {"this_property": ["Our DFT code, r²SCAN single point (24 atoms, 30 k-points): 12 s on 4 vCPUs (AMD EPYC).", "Our DFT code, HSE06 single point with band energies (24 atoms, 18 k-points, bands at 1 k-point): 72 s on 16 vCPUs (AMD EPYC).", "Our DFT code, r²SCAN single point with band energies (24 atoms, 63 k-points, bands at 4 k-points): 9 s on 16 vCPUs (AMD EPYC).", "Our DFT code, r²SCAN DFPT Γ-point phonons, permittivity and Born charges with their ground state (24 atoms, 30 k-points, further k-points of its own for the field's response): 49 s on 16 vCPUs (AMD EPYC).", "pydefect, finite-size charge corrections, 19 runs: 2 to 5 s each on 4 vCPUs (AMD EPYC), summing to 45 s.", "Our DFT code, r²SCAN single point, 5 runs (72 atoms, 1 k-point): from 25 s to 43 s (spin-polarised, charged cell) on 4 vCPUs (Intel Xeon), summing to 2.9 min.", "Our DFT code, r²SCAN single point with band energies (24 atoms, 63 k-points, bands at 13 k-points): 37 s on 4 vCPUs (Intel Xeon).", "Its runs, timed or not, include those on the perfect crystal, and any on an element, but not those behind its hull of competing phases."]}}